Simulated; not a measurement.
{"formula": "EuMnRhGe2", "space_group": "I-4m2", "property": "band gap", "method": {"name": "HSE06, without phonons or spin–orbit coupling", "program": "dft", "known_error": "In our tests HSE06 closed several narrow gaps, of up to 0.3 eV, and an optical one of 0.75 eV. A zero can also be false where the real crystal has a lower symmetry."}, "notes": ["The remaining notes are on the crystal's structure and ground state.", "r²SCAN puts Eu's filled 4f levels too high, which narrows the gap of a compound of divalent Eu or closes it, and its volume can be 5% too small. It also binds trivalent Eu too weakly, by about 0.6 eV for each Eu atom beyond its usual error, in our test against measurement.", "r²SCAN can give a metal moments that are too large, or that the real one lacks, and can choose the wrong order."], "caution": "The crystal's structure or ground state is in some doubt; see the notes after the results.", "structure": {"cell": {"a": 4.11, "c": 10.921}, "sites": [["Eu", "2a", 0, 0, 0], ["Mn", "2c", 0, 0.5, 0.25], ["Rh", "2d", 0, 0.5, 0.75], ["Ge", "4e", 0, 0, 0.3802]], "relaxed_in": "r²SCAN", "starting_structure": "a calculated one, made by putting other elements into a structure from the Materials Project or the Crystallography Open Database and relaxing it with the learned potential PET-OMat"}, "values": {"band_gap_eV": 0.0}, "ground_state": {"method": "r²SCAN", "program": "dft", "energy_above_hull_meV_per_atom": 27, "band_gap_eV": 0.0, "magnetic_order": "antiferromagnetic"}, "notes_on_the_results": {"notes": ["The remaining notes are on the crystal's structure and ground state.", "In its magnetic order, a distortion strains the crystal by up to 0.4%, which is averaged out in the structure that is given."]}, "run_times": {"this_property": ["HSE06 single point with band energies, 2 runs (10 atoms, 100 k-points, bands at 8 k-points, spin-polarised): 98 s to 1.9 min each on 16 vCPUs (Intel Xeon).", "PBEsol+U single point, 2 runs (10 atoms, 16 k-points, spin-polarised): 9 s each on 4 vCPUs (Intel Xeon).", "PBEsol+U search for the lowest filling of the orbitals (10 atoms, 16 k-points, spin-polarised, light settings): 77 s on 4 vCPUs (Intel Xeon).", "Together these used 64 vCPU-minutes."]}}